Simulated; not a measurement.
{"formula": "La6RuSe5", "space_group": "C2/m", "property": "relaxed structure and formation energy", "method": {"name": "r²SCAN+rVV10", "program": "dft", "known_error": "On compounds with a large volume per atom in our tests, it missed measured formation enthalpies by 0.06 eV per atom and volumes by 1.7% on average. Its competing phases and elements may have used any of our builds. Put on one zero, their energies agreed within 0.13 meV per atom in nine of ten, but about one magnetic run in fifty ended in another state."}, "notes": ["A learned potential took the relaxation's first steps, and DFT finished it. No distortion of lower symmetry was looked for, except any that an order of spins or orbitals brings, so the crystal may be unstable against one.", "The hull is built from a list of measured and predicted phases of these elements, in the same method. Most of those were relaxed by a learned potential and then loosely by DFT, which in a few left the potential's cell as it was.", "In our tests the cohesive energies of 22 transition metals missed by 0.4 eV per atom on average, and a compound carries its elements' errors in proportion.", "The states at the Fermi level are averaged over about 0.1 eV.", "A label such as La1 counts that element's sites, in the structure's order.", "The formation energy is relative to double hcp La, hcp Ru and trigonal Se.", "Our list of phases has no other structure of this formula, so none was compared."], "caution": "Some of these results are doubtful; see the notes after them.", "structure": {"cell": {"a": 7.495, "b": 12.927, "c": 7.444, "beta": 109.55}, "sites": [["La", "4i", 0.233, 0, 0.7601], ["La", "8j", 0.235, 0.1566, 0.2366], ["Ru", "2a", 0, 0, 0], ["Se", "2d", 0, 0.5, 0.5], ["Se", "4g", 0, 0.3343, 0], ["Se", "4h", 0, 0.1749, 0.5]], "relaxed_in": "r²SCAN+rVV10", "before_relaxation": {"source": "a calculated one from the Alexandria database", "space_group": "C2/m", "cell": {"a": 7.507, "b": 12.958, "c": 7.454, "beta": 109.42}, "sites": [["La", "4i", 0.234, 0, 0.7594], ["La", "8j", 0.2372, 0.1579, 0.238], ["Ru", "2a", 0, 0, 0], ["Se", "2d", 0, 0.5, 0.5], ["Se", "4g", 0, 0.3343, 0], ["Se", "4h", 0, 0.1743, 0.5]]}}, "values": {"formation_energy_eV_per_atom": -1.922, "energy_above_hull_meV_per_atom": 10, "cohesive_energy_eV_per_atom": 5.72, "band_gap_eV": 0.0, "states_at_fermi_level_per_eV_per_atom": 0.76, "unenhanced_sommerfeld_coefficient_mJ_per_K2_per_mol_of_atoms": 1.79, "density_g_per_cm3": 6.5, "volume_Å3_per_atom": 28.32, "magnetic_order": "ferromagnetic", "kind_of_order_is_decided_in_this_method": false, "net_moment_μB_per_formula_unit": 1.32, "dimensions_of_bonding": 3, "is_polar": false, "nearest_neighbours_Å": {"La–Ru": 2.87, "La–Se": 3.05}, "neighbours": {"La1": "1 Ru at 2.89 Å and 5 Se (2 at 3.06, 2 at 3.11 and 1 at 3.22 Å)", "La2": "1 Ru at 2.87 Å and 5 Se (2 at 3.05, 2 at 3.07 and 1 at 3.15 Å)", "Ru": "6 La (4 at 2.87 and 2 at 2.89 Å) [octahedron]", "Se1": "6 La (4 at 3.05 and 2 at 3.22 Å)", "Se2": "6 La (2 at 3.06 and 4 at 3.07 Å)", "Se3": "6 La (2 at 3.05, 2 at 3.11 and 2 at 3.15 Å)"}, "lowest_mixture_of_other_formulas": [{"formula": "LaSe", "space_group": "Fm-3m", "share_of_atoms": 0.833, "formation_energy_eV_per_atom": -2.274, "structure_is_from": "the Materials Project"}, {"formula": "La2Ru", "space_group": "Pnma", "share_of_atoms": 0.125, "formation_energy_eV_per_atom": -0.296, "structure_is_from": "OQMD"}, {"formula": "Ru", "share_of_atoms": 0.042}], "energy_above_that_mixture_meV_per_atom": 10}, "notes_on_the_results": {"notes": ["Through its 5 Se, each La shares edges with 8 La, and corners with 9 La (La–Se–La 82 to 180°). That count leaves out Ru.", "The relaxed crystal is itself among the listed phases, one from Alexandria.", "The magnetic order is undecided, since the lowest states are too close to rank with confidence. DFT often gives a metal weak moments that the real one lacks, so this one's may not be real."]}, "run_times": {"relaxation_and_ground_state": ["The learned potential PET-MAD, first guess at the structure, which DFT may not use (12 atoms): 17 s on 4 vCPUs (AMD EPYC).", "r²SCAN+rVV10 single point (12 atoms, 3×3×3 k-mesh, spin-polarised): 31 s on 4 vCPUs (AMD EPYC).", "r²SCAN+rVV10 single point, 12 runs: from 7 s (12 atoms, 96 k-points, light settings) to 78 s (12 atoms, 96 k-points, spin-polarised, light settings) on 16 vCPUs (AMD EPYC), summing to 6.5 min.", "r²SCAN+rVV10 relaxation, 2 runs (12 atoms, 5×5×5 k-mesh): 22 s (5 steps) and 51 s (spin-polarised, 7 steps) on 16 vCPUs (AMD EPYC).", "r²SCAN+rVV10 single point with band energies (12 atoms, 288 k-points, bands at 211 k-points, spin-polarised): 1.9 min on 16 vCPUs (AMD EPYC).", "Together these used 2.6 vCPU-hours."]}}